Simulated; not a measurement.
{"formula": "Rb5RuO4F2", "space_group": "Amm2", "property": "orbital make-up of the electronic states", "method": {"name": "r²SCAN, with Löwdin's projections of the states", "program": "our DFT code", "known_error": "In our tests on 61 crystals, our DFT code and VASP agreed within 0.05 eV on a centre and 1 point on a share nine times in ten, but another choice of orbitals often changes a share by 10 to 60% of itself, and typically moves a centre by 0.1 eV, or by 0.3 for an early metal's d and 0.7 for a metal's p."}, "notes": ["Our DFT code projects the states on free atoms' orbitals, made orthogonal by Löwdin's method, and our own script averages over energy, so counts and shares are approximate.", "A shell's centre is the mean energy of the middle 80% of its filled states, over all its element's atoms, and its marks are the means around their 10% and 90% points. Its count includes its share of the bonds, so a formally empty shell has one too.", "What a shell has below the lowest energy that is counted, as in the 2s bands of N, O and F, is left out, so its count can be short.", "Energies are from the valence-band top, and states are counted down to −12 eV, or −17 for Rb 4p. A shell may have gaps between its marks, so its centre is a mean and needn't be a level. Weight in a distant band can pull a mark far out, and the centre too.", "The shares of the highest filled and the lowest empty state are means over any states that are degenerate with them. Those within 0.3 eV can differ, since a flatter band nearby can outweigh that state.", "The rest of the states lies in shells that aren't named, such as most elements' outer s, or in no orbital, as between the atoms. Most metals' empty p shells aren't projected on, so their neighbours' counts and shares take in part of that weight.", "These states are calculated without spin–orbit coupling, which would split Rb 4p.", "The remaining notes are on the crystal's structure and ground state.", "r²SCAN can choose the wrong magnetic order, or give one to a crystal that really has none."], "caution": "The crystal's structure or ground state is in some doubt; see the notes after the results.", "structure": {"cell": {"a": 8.058, "b": 9.935, "c": 6.645}, "sites": [["Rb", "2a", 0, 0, 0], ["Rb", "8f", 0.2628, 0.1871, 0.4815], ["Ru", "2b", 0.5, 0, 0.982], ["O", "4c", 0.3192, 0, 0.1491], ["O", "4e", 0.5, 0.142, 0.8055], ["F", "4d", 0, 0.2204, 0.7419]], "relaxed_in": "r²SCAN", "starting_structure": "a calculated one from the Alexandria database"}, "values": {"filled_shells": {"Rb 4p": {"electrons_per_atom": 6.0, "centre_eV": -12.18, "lower_mark_eV": -12.6, "upper_mark_eV": -11.8}, "Ru 4d": {"electrons_per_atom": 5.7, "centre_eV": -5.12, "lower_mark_eV": -6.6, "upper_mark_eV": -0.2}, "O 2p": {"electrons_per_atom": 4.9, "centre_eV": -4.39, "lower_mark_eV": -6.4, "upper_mark_eV": -2.4}, "F 2p": {"electrons_per_atom": 5.8, "centre_eV": -4.87, "lower_mark_eV": -5.0, "upper_mark_eV": -4.7}}, "shares_within_0.3_eV_of_the_valence_band_top_percent": {"Ru 4d": 51, "O 2p": 44, "the rest": 5}, "shares_within_0.3_eV_of_the_conduction_band_bottom_percent": {"Ru 4d": 51, "O 2p": 39, "the rest": 9}, "shares_of_the_highest_filled_state_percent": {"Ru 4d": 51, "O 2p": 46, "the rest": 4}, "shares_of_the_lowest_empty_state_percent": {"Ru 4d": 51, "O 2p": 37, "the rest": 12}}, "ground_state": {"method": "r²SCAN", "program": "our DFT code", "energy_above_hull_meV_per_atom": 49, "magnetic_order": "antiferromagnetic", "kind_of_order_is_decided_in_this_method": false}, "notes_on_the_results": {"notes": ["The highest energy at which Rb 4p holds most of the states is −11.70 eV, and the next band begins 5.00 eV above that.", "The remaining notes are on the crystal's structure and ground state.", "The magnetic order is undecided, since the lowest states are too close to rank with confidence.", "Without a U, the gap in r²SCAN of a compound with moments on an open d shell can be several times too narrow.", "The ground state leaves out spin–orbit coupling, which is strong on Ru, and can change or remove the moments, and with them the order and any gap."]}, "run_times": {"this_property": ["Our DFT code, r²SCAN single point with density of states (24 atoms, 60 k-points, 378-point k-mesh for the density of states, spin-polarised): 6.8 min on 16 vCPUs (Intel Xeon)."]}}